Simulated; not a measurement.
{"formula": "Cu2GaSnTe4", "space_group": "I-42m", "property": "optical response and colour of a metal", "method": {"name": "r²SCAN+rVV10", "program": "dft", "known_error": "In our tests on 21 metals, its reflectance near 633 nm missed the measured one by 4 percentage points in the median, but by 19 to 28 in copper, TiN and AuAl₂, and in an earlier test by 38 in VN."}, "notes": ["The spectrum is that of independent particles, without local fields or spin–orbit coupling. The free electrons' damping isn't calculated, but taken as 0.1 eV. The transitions between bands are smeared by 0.1 eV, and their lifetimes, which would smooth peaks and dips, are left out.", "A reflectance is a flat surface's at normal incidence, and the colour is that of its mirror reflection in daylight. They and ε are means over polarisations. The film is free-standing and has that mean ε, and the sunlight is AM1.5G. The sphere is far smaller than the wavelength, and a value for a range is a mean over photon energy.", "r²SCAN+rVV10 puts the filled d bands of Cu too high, so any transitions from them begin too low, in a true metal by some tenths of an eV.", "The lowest plasmon is taken as the first energy at which ε₁ rises through zero with an ε₂ under 2, or under 5 if that zero is sharp. The strongest peak of energy loss can lie far higher. Over 8 eV ε₁ often grazes zero, so the plasmon can be many eV wide, and another zero could have counted. Its energy hasn't been tested against measurement."], "values": {"unscreened_plasma_energy_of_free_electrons_eV": 2.35, "least_unscreened_plasma_energy_over_polarisations_eV": 0.96, "polarisation_of_plasmon_and_onset": "across c", "lowest_plasmon_eV": 15.44, "interband_onset_eV": 0.65, "reflectance_percent": {"450 nm": 33, "550 nm": 34, "633 nm": 35, "650 nm": 34}, "permittivity_at_633_nm": {"ε1": 11, "ε2": 8.0}, "interband_ε2": {"0.5 eV": 0.13, "0.75 eV": 1.7, "1 eV": 5.5, "1.25 eV": 11, "1.5 eV": 4.7, "2 eV": 8.2, "3 eV": 11, "5 eV": 7.8}, "colour_CIELAB": {"L*": 65, "a*": 1, "b*": 0, "C*": 1}, "sunlight_absorbed_by_an_opaque_piece_percent": 65, "daylight_through_a_10_nm_film_percent": 43, "width_of_hyperbolic_range_eV": 0.34, "absorption_of_a_small_sphere_in_water_um2_per_um3": {"400 to 700 nm": 9.2, "700 to 1350 nm": 4.9}, "mean_interband_ε2_from_800_to_2500_nm": 5.3}, "structure": {"cell": {"a": 6.212, "c": 12.099}, "sites": [["Cu", "4d", 0, 0.5, 0.25], ["Ga", "2a", 0, 0, 0], ["Sn", "2b", 0, 0, 0.5], ["Te", "8i", 0.228, 0.228, 0.1409]], "relaxed_in": "r²SCAN+rVV10", "starting_structure": "a calculated one from the Alexandria database"}, "ground_state": {"method": "r²SCAN+rVV10", "program": "dft", "energy_above_hull_meV_per_atom": 75, "magnetic_order": "none"}, "notes_on_the_results": {"notes": ["The free electrons' plasma energy is 2.35 eV (2.8 across c and 1.0 along c). The plasmon is given for light polarised across c, where the crystal conducts best. That polarisation's ε₁ first rises through zero at 0.72 eV, but with an ε₂ of 3.5 that is too damped to count as a plasmon. With such a loss a zero counts only if its width is under a fifth of its energy, and this one's width is 0.17 eV, which depends on the assumed damping. The lowest zero that is sharp, or has little loss, is the plasmon at 15.44 eV.", "Up to 8 eV, the mean ε₂ of the transitions between bands has local peaks of 12 at 1.2 eV, 8.7 at 2.2 eV and 13 at 3.6 eV. For light polarised across c, the ε₂ of the transitions between bands first reaches 1 at 0.65 eV. A clear window, in which it stays under 1 just above the plasmon, is looked for only where the plasmon lies under 5 eV.", "At 633 nm, depending on the polarisation, it reflects 33% across c and 38% along c, a contrast of 5 points.", "Between 0.5 and 5 eV, a small sphere of it in water absorbs with its most prominent peak at 0.65 eV, where its cross-section for each volume is 12 μm² per μm³ and ε is −3.4 + 3.8i for the polarisation that absorbs most. By 5 eV that cross-section has risen further, to 62. The sphere's plasmon needs ε₁ near −3.5 and a small ε₂.", "From 0.3 eV, the lowest energy that is looked at, to 0.64 eV the crystal is hyperbolic: ε₁ is negative for one polarisation and positive for another, and in both larger in size than ε₂. The loss matters least at 0.42 eV, where ε is −28 + 10i across c and 12 + 1.2i along c. Its upper end is set by the negative ε₁, and just beyond it ε is −3.4 + 3.8i across c."]}, "run_times": {"this_property": ["r²SCAN+rVV10 single point with independent-particle optics (8 atoms, 245 k-points, 129 bands, k·p interpolation between the k-points): 76 s on 4 vCPUs (AMD EPYC)."]}}